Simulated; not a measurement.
{"formula": "AlCr5Se8", "space_group": "F-43m", "property": "magnetocrystalline anisotropy and orbital moments", "method": {"name": "r²SCAN with spin–orbit coupling, by second variation with a local stand-in for r²SCAN's exchange–correlation kernel in the spins' response", "program": "dft", "known_error": "We haven't tested its orbital moments against measurements."}, "notes": ["The crystal and its order are cubic, so to second order in the coupling no direction is favoured. The fourth-order constant that is left isn't calculated.", "Orbital moments are means over a site's atoms, within atomic spheres, in second variation, and positive where parallel to the atom's spin.", "The finest k-mesh has 64 points, with 165 empty bands and a smearing of 0.05 eV.", "An element's sites are numbered as they come in the structure.", "The remaining notes are on the crystal's structure and ground state.", "r²SCAN can choose the wrong magnetic order, or give one to a crystal that really has none."], "caution": "The crystal's structure or ground state is in some doubt; see the notes after the results.", "values": {"anisotropy_constant_MJ_per_m3": null, "spin_magnetisation_T": 0.67, "orbital_moments_μB": {"spins along a": {"Cr1": -0.011, "Cr2": -0.005, "Se1": 0.005, "Se2": 0.002}}}, "structure": {"cell": {"a": 10.602}, "sites": [["Al", "4a", 0, 0, 0], ["Cr", "4c", 0.25, 0.25, 0.25], ["Cr", "16e", 0.6221, 0.6221, 0.6221], ["Se", "16e", 0.3851, 0.3851, 0.3851], ["Se", "16e", 0.8677, 0.8677, 0.8677]], "relaxed_in": "r²SCAN", "starting_structure": "a calculated one from the Alexandria database"}, "ground_state": {"method": "r²SCAN", "program": "dft", "energy_above_hull_meV_per_atom": 0, "magnetic_order": "ferromagnetic"}, "notes_on_the_results": {"notes": ["Spin–orbit coupling is added to the collinear state by second variation. In r²SCAN the spin moments within atomic spheres are Al 0.03, Cr1 3.55, Cr2 3.10, Se1 −0.16, Se2 −0.06 μB. Without spin–orbit coupling, and on a rough k-mesh, the gap is about 0.5 eV.", "The remaining notes are on the crystal's structure and ground state.", "Without a U, the gap in r²SCAN of a compound with moments on an open d shell can be several times too narrow."]}, "run_times": {"this_property": ["r²SCAN single point with force-theorem magnetic anisotropy (14 atoms, 4×4×4 k-mesh, spin-polarised): 1.7 min on 4 vCPUs (AMD EPYC)."]}}